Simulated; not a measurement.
{"material": "amorphous Be₀.₆P₀.₄O₁.₆ on SiGe₃", "family": "amorphous insulators on silicon, germanium and other cubic channels", "design": {"channel": "SiGe3", "host": "Be", "guest": "P", "share": 0.4, "nitrogen": 0}, "what": "one cell of amorphous Be₀.₆P₀.₄O₁.₆", "formula": "Be30O80P20", "method": "Quenched from the melt with the learned potential PET-MAD, which also gave the vibrations, and relaxed with its cell in r²SCAN (our DFT code). The gap with vibrations is from one snapshot, so its difference from the gap at rest is noisy. A gap is at Γ. It passes over one filled level for every 20 anions, and up to as many empty ones that are spread over fewer than ten atoms. The optical permittivity is from r²SCAN in VASP.", "check_against_measurements": {"summary": "This method failed its check, against internal photoemission from one group on 12 channels and photoemission from seven groups on silicon. Between channels, a change in the insulator's conduction edge over the channel's valence edge was 0.68 eV off (root mean square), where 0.5 was allowed and predicting no change gives 0.70. A change of insulator was 0.69 eV off for electrons, against 0.64, and 0.87 for holes, against 0.92. Without silica, both were about twice as far off as predicting no change. Against internal photoemission, the conduction edges of insulators other than silica lay 0.5 eV too low on silicon, on average, and 0.5 eV too high on germanium. Barriers for holes were 0.7 eV too high on average, and Al₂O₃'s and HfO₂'s on silicon 0.9 to 2.3 eV too high. Nine of the alloy channels weren't compared, SiGe among them. The channel's gap, which the barrier for electrons subtracts, is unchecked, as are the density, the permittivity and the bonds.", "properties": {}}, "caveats": ["By our own rule, a cell is partly crystallised if its cations' strongest Bragg peak is over half a perfect crystal's. Glassy ones have 0.15 to 0.4 of it, and some lie between.", "The hybrid's gaps of these glasses can miss those of real films by about 2 eV either way. Silica's is 9.9 eV against a measured 8.9 (Afanas'ev and Stesmans, 2000)."], "quench_ps": 14.4, "partly_crystallised": false, "density_g_cm3": 2.136, "optical_permittivity_zz": 2.168, "gap_ev": {"r2scan": 5.863, "hse06": 7.028, "dielectric_dependent_pbe0": 10.005, "dielectric_dependent_pbe0_with_vibrations": 9.358}, "cations": {"Be": {"anions_around": 3.4, "median_bond_angstrom": 1.571}, "P": {"anions_around": 4.0, "median_bond_angstrom": 1.524}}, "largest_force_left_ev_angstrom": 0.048, "structure_from_learned_potential": {"lattice_angstrom": [[11.897, 0.0, 0.0], [0.0, 11.897, 0.0], [0.0, 0.0, 11.897]], "sites_fractional": [["O", 0.2066, 0.6874, 0.3302], ["Be", 0.4576, 0.107, 0.2292], ["Be", 0.6835, 0.9441, 0.6539], ["O", 0.0208, 0.2725, 0.8323], ["O", 0.2771, 0.3533, 0.4776], ["O", 0.8629, 0.8902, 0.9254], ["O", 0.886, 0.8402, 0.1327], ["O", 0.3485, 0.8545, 0.3886], ["Be", 0.5656, 0.1306, 0.6747], ["O", 0.037, 0.6557, 0.4667], ["Be", 0.9157, 0.4712, 0.0322], ["O", 0.5754, 0.0187, 0.9398], ["O", 0.8814, 0.3286, 0.6283], ["P", 0.2341, 0.6696, 0.202], ["O", 0.3424, 0.9391, 0.7536], ["O", 0.7395, 0.9751, 0.7821], ["O", 0.2678, 0.8614, 0.9367], ["O", 0.2791, 0.3722, 0.251], ["Be", 0.3775, 0.4236, 0.9682], ["O", 0.0933, 0.9797, 0.5777], ["O", 0.9226, 0.4549, 0.7895], ["O", 0.3092, 0.3487, 0.0458], ["P", 0.8835, 0.7891, 0.2477], ["O", 0.7909, 0.1805, 0.0692], ["O", 0.7255, 0.9866, 0.5405], ["Be", 0.4493, 0.3211, 0.6759], ["O", 0.6278, 0.1529, 0.4503], ["O", 0.2309, 0.0286, 0.4238], ["Be", 0.5216, 0.2156, 0.4933], ["P", 0.1337, 0.104, 0.0836], ["Be", 0.6818, 0.6384, 0.2258], ["P", 0.3594, 0.9767, 0.4241], ["O", 0.4205, 0.0459, 0.3371], ["O", 0.5916, 0.8106, 0.8289], ["P", 0.5893, 0.3849, 0.8799], ["O", 0.7171, 0.9723, 0.0913], ["Be", 0.8396, 0.5422, 0.2143], ["Be", 0.796, 0.7377, 0.6953], ["O", 0.1869, 0.2134, 0.1447], ["Be", 0.4417, 0.9357, 0.6587], ["O", 0.5796, 0.6295, 0.7136], ["O", 0.1339, 0.9072, 0.783], ["Be", 0.6188, 0.4318, 0.2003], ["Be", 0.2097, 0.3592, 0.3714], ["P", 0.1136, 0.9729, 0.4525], ["O", 0.3919, 0.2081, 0.1834], ["O", 0.8967, 0.7131, 0.6159], ["P", 0.7352, 0.2946, 0.051], ["O", 0.093, 0.668, 0.6714], ["Be", 0.6052, 0.9585, 0.8276], ["O", 0.2457, 0.7819, 0.1436], ["O", 0.21, 0.0039, 0.1051], ["O", 0.6871, 0.803, 0.6474], ["P", 0.72, 0.1149, 0.5325], ["O", 0.7916, 0.6992, 0.2635], ["Be", 0.8682, 0.2765, 0.509], ["P", 0.9674, 0.378, 0.3232], ["Be", 0.4789, 0.5973, 0.1821], ["P", 0.8631, 0.9674, 0.8248], ["Be", 0.7968, 0.8613, 0.0381], ["O", 0.128, 0.8474, 0.4197], ["P", 0.8747, 0.4478, 0.6649], ["O", 0.6909, 0.1629, 0.6492], ["O", 0.3953, 0.5014, 0.3959], ["O", 0.6574, 0.3206, 0.1475], ["O", 0.8233, 0.3824, 0.0251], ["O", 0.1415, 0.595, 0.1562], ["O", 0.9523, 0.2973, 0.2243], ["O", 0.0214, 0.0964, 0.1402], ["Be", 0.2411, 0.8827, 0.0619], ["P", 0.4006, 0.3972, 0.4723], ["O", 0.2618, 0.7172, 0.5517], ["O", 0.9973, 0.7209, 0.2608], ["O", 0.0258, 0.0325, 0.384], ["O", 0.0847, 0.3657, 0.372], ["Be", 0.0493, 0.9361, 0.6903], ["O", 0.128, 0.4447, 0.7781], ["O", 0.3111, 0.3451, 0.7314], ["O", 0.3462, 0.6034, 0.1978], ["O", 0.504, 0.4274, 0.9664], ["O", 0.4965, 0.4725, 0.2036], ["O", 0.5562, 0.9982, 0.7058], ["O", 0.3059, 0.4951, 0.8826], ["O", 0.7141, 0.515, 0.2268], ["O", 0.7675, 0.5102, 0.6589], ["P", 0.2266, 0.6737, 0.6621], ["O", 0.4726, 0.3056, 0.4148], ["P", 0.2622, 0.451, 0.7727], ["O", 0.6597, 0.2857, 0.9403], ["Be", 0.0134, 0.5993, 0.1861], ["Be", 0.2559, 0.7732, 0.4256], ["O", 0.9508, 0.5019, 0.2854], ["O", 0.4038, 0.9895, 0.5409], ["Be", 0.9059, 0.0033, 0.3337], ["O", 0.5326, 0.3289, 0.7824], ["O", 0.9151, 0.0816, 0.852], ["O", 0.4792, 0.2055, 0.6166], ["O", 0.2624, 0.7405, 0.7669], ["O", 0.551, 0.0785, 0.1447], ["P", 0.2982, 0.2849, 0.154], ["Be", 0.7007, 0.7466, 0.8907], ["Be", 0.6934, 0.57, 0.7623], ["O", 0.8473, 0.0854, 0.2534], ["P", 0.5869, 0.9874, 0.063], ["O", 0.5252, 0.8781, 0.089], ["Be", 0.3837, 0.4732, 0.2696], ["Be", 0.7739, 0.0772, 0.1493], ["Be", 0.9343, 0.1702, 0.2043], ["O", 0.9262, 0.9174, 0.7233], ["O", 0.1196, 0.1269, 0.9587], ["O", 0.8791, 0.8753, 0.3415], ["P", 0.5759, 0.7557, 0.707], ["Be", 0.0147, 0.1533, 0.8856], ["O", 0.8365, 0.1554, 0.4945], ["O", 0.0274, 0.4427, 0.9647], ["Be", 0.5974, 0.7718, 0.0883], ["O", 0.4748, 0.8029, 0.6486], ["P", 0.9939, 0.643, 0.582], ["O", 0.8796, 0.3582, 0.4134], ["O", 0.7035, 0.7671, 0.0157], ["O", 0.5721, 0.6818, 0.176], ["Be", 0.0779, 0.7313, 0.3663], ["P", 0.0267, 0.396, 0.8486], ["O", 0.769, 0.6776, 0.8053], ["O", 0.9115, 0.5724, 0.107], ["O", 0.447, 0.4231, 0.5879], ["P", 0.2531, 0.8744, 0.8118], ["O", 0.2703, 0.5514, 0.6811], ["O", 0.6718, 0.4769, 0.8532], ["O", 0.9708, 0.5137, 0.5968]]}, "structure_after_r2scan": {"lattice_angstrom": [[11.715, -0.032, -0.088], [-0.032, 12.049, -0.004], [-0.088, -0.004, 11.953]], "sites_fractional": [["O", 0.1997, 0.6895, 0.3248], ["Be", 0.4445, 0.107, 0.2315], ["Be", 0.6871, 0.9533, 0.6569], ["O", 0.0365, 0.2627, 0.8223], ["O", 0.2804, 0.3486, 0.4771], ["O", 0.8658, 0.9169, 0.9446], ["O", 0.8839, 0.8426, 0.1416], ["O", 0.3406, 0.8571, 0.3916], ["Be", 0.5674, 0.1361, 0.6761], ["O", 0.0378, 0.6425, 0.4665], ["Be", 0.9249, 0.4696, 0.0196], ["O", 0.5697, 0.0195, 0.9428], ["O", 0.8724, 0.3337, 0.6231], ["P", 0.2263, 0.6723, 0.1973], ["O", 0.3365, 0.9413, 0.746], ["O", 0.7422, 0.9858, 0.7883], ["O", 0.2783, 0.8612, 0.9334], ["O", 0.272, 0.3741, 0.2489], ["Be", 0.3807, 0.4259, 0.9713], ["O", 0.0685, 0.9559, 0.5843], ["O", 0.9252, 0.4399, 0.7933], ["O", 0.3113, 0.3501, 0.0462], ["P", 0.868, 0.7855, 0.2523], ["O", 0.7849, 0.1795, 0.0663], ["O", 0.7373, 0.9951, 0.5467], ["Be", 0.4607, 0.3343, 0.6764], ["O", 0.6188, 0.146, 0.4558], ["O", 0.2186, 0.0194, 0.4474], ["Be", 0.5196, 0.2188, 0.4983], ["P", 0.1441, 0.0969, 0.0857], ["Be", 0.6792, 0.6328, 0.2063], ["P", 0.3501, 0.9774, 0.4279], ["O", 0.3953, 0.0511, 0.3364], ["O", 0.5949, 0.8197, 0.8291], ["P", 0.6021, 0.4041, 0.88], ["O", 0.7086, 0.9744, 0.0991], ["Be", 0.8315, 0.4945, 0.1661], ["Be", 0.8201, 0.767, 0.7058], ["O", 0.1932, 0.2096, 0.1417], ["Be", 0.4427, 0.9397, 0.6567], ["O", 0.589, 0.6419, 0.7146], ["O", 0.1299, 0.8957, 0.7872], ["Be", 0.6086, 0.4293, 0.1912], ["Be", 0.2102, 0.3644, 0.3723], ["P", 0.0994, 0.96, 0.462], ["O", 0.3987, 0.2197, 0.1914], ["O", 0.896, 0.71, 0.6105], ["P", 0.7351, 0.2948, 0.0575], ["O", 0.0957, 0.6692, 0.6701], ["Be", 0.6032, 0.9635, 0.8303], ["O", 0.2458, 0.7824, 0.1398], ["O", 0.2302, 0.0042, 0.1006], ["O", 0.6953, 0.8173, 0.6516], ["P", 0.7208, 0.1203, 0.5336], ["O", 0.7602, 0.7171, 0.2596], ["Be", 0.8612, 0.288, 0.5027], ["P", 0.9704, 0.3738, 0.3209], ["Be", 0.4697, 0.5926, 0.1704], ["P", 0.8652, 0.9643, 0.8293], ["Be", 0.7947, 0.8684, 0.0476], ["O", 0.1172, 0.8396, 0.4205], ["P", 0.8733, 0.4479, 0.6693], ["O", 0.6943, 0.1682, 0.6498], ["O", 0.3908, 0.5, 0.3933], ["O", 0.6458, 0.3146, 0.1443], ["O", 0.8307, 0.3845, 0.0649], ["O", 0.1288, 0.6041, 0.1491], ["O", 0.9704, 0.2715, 0.246], ["O", 0.0365, 0.0798, 0.1502], ["Be", 0.2544, 0.8821, 0.0591], ["P", 0.4028, 0.399, 0.4712], ["O", 0.2642, 0.7135, 0.5488], ["O", 0.9756, 0.706, 0.2668], ["O", 0.0154, 0.0261, 0.3933], ["O", 0.086, 0.3877, 0.378], ["Be", 0.036, 0.9148, 0.6994], ["O", 0.1341, 0.4416, 0.7787], ["O", 0.3259, 0.3541, 0.7397], ["O", 0.3369, 0.6019, 0.1952], ["O", 0.509, 0.4262, 0.965], ["O", 0.486, 0.47, 0.1976], ["O", 0.5572, 0.0056, 0.7073], ["O", 0.309, 0.502, 0.8882], ["O", 0.709, 0.5108, 0.2056], ["O", 0.7681, 0.5138, 0.6718], ["P", 0.2307, 0.6741, 0.6604], ["O", 0.4799, 0.3106, 0.418], ["P", 0.2702, 0.4567, 0.7767], ["O", 0.6806, 0.3062, 0.9358], ["Be", 0.9973, 0.5989, 0.1772], ["Be", 0.2496, 0.7715, 0.4237], ["O", 0.9444, 0.4777, 0.25], ["O", 0.4102, 0.9938, 0.5379], ["Be", 0.8971, 0.9919, 0.3382], ["O", 0.557, 0.355, 0.7735], ["O", 0.9446, 0.0644, 0.8177], ["O", 0.4815, 0.2155, 0.6228], ["O", 0.2697, 0.7415, 0.7635], ["O", 0.532, 0.0693, 0.1461], ["P", 0.3004, 0.2884, 0.1549], ["Be", 0.7045, 0.7547, 0.8917], ["Be", 0.705, 0.5881, 0.7686], ["O", 0.8499, 0.0753, 0.2525], ["P", 0.5775, 0.9848, 0.0652], ["O", 0.5181, 0.8736, 0.0837], ["Be", 0.3759, 0.4761, 0.2674], ["Be", 0.7751, 0.0774, 0.1483], ["Be", 0.9544, 0.1484, 0.2239], ["O", 0.9108, 0.8794, 0.7393], ["O", 0.1204, 0.1197, 0.963], ["O", 0.8741, 0.8671, 0.3495], ["P", 0.5841, 0.7662, 0.7062], ["Be", 0.0317, 0.1434, 0.8718], ["O", 0.8309, 0.1684, 0.4865], ["O", 0.0338, 0.4218, 0.9643], ["Be", 0.5932, 0.7701, 0.0804], ["O", 0.48, 0.8104, 0.647], ["P", 0.9938, 0.6395, 0.5816], ["O", 0.8781, 0.3684, 0.4085], ["O", 0.7049, 0.7746, 0.0153], ["O", 0.5648, 0.6714, 0.1526], ["Be", 0.067, 0.7215, 0.3654], ["P", 0.0358, 0.3837, 0.8453], ["O", 0.781, 0.6953, 0.8083], ["O", 0.9056, 0.5733, 0.0846], ["O", 0.4503, 0.4307, 0.5852], ["P", 0.2547, 0.8719, 0.8099], ["O", 0.2744, 0.5538, 0.6843], ["O", 0.6796, 0.504, 0.8702], ["O", 0.9725, 0.5131, 0.6069]]}, "run_times": ["r²SCAN and HSE06 on the channel's crystal in our DFT code (8 atoms): 227 s on 16 vCPUs (AMD EPYC).", "melt, quench and vibrations of the glass with PET-MAD, 6 runs (130 atoms): 2,276 to 2,643 s each on 4 vCPUs (Intel Xeon).", "r²SCAN relaxation of the glass in our DFT code, 6 runs (130 atoms): 268 to 477 s each on 16 vCPUs (Intel Xeon).", "levels of the glass in our DFT code, once with HSE06 and twice with dielectric-dependent PBE0, 6 runs (130 atoms): 238 to 381 s each on 16 vCPUs (AMD EPYC, Intel Xeon).", "melt and quench of the insulator on the channel with PET-MAD, 10 runs (247 atoms): 961 to 1,421 s each on 16 vCPUs (AMD EPYC, Intel Xeon).", "r²SCAN relaxation of the stack in our DFT code, 10 runs (247 atoms): 267 to 644 s each on 16 vCPUs (Intel Xeon)."]}